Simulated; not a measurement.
{"formula": "Y2Ru5Al9", "space_group": "I4/mmm", "property": "plasma frequency and Fermi velocity", "method": {"name": "r²SCAN", "program": "The DFT code and BoltzTraP2 26.3.1", "known_error": "In our tests on 28 metals, its plasma frequencies missed the measured ones by 13% in the median and were mostly too high, most of all in the magnets Fe and FeSn, at 1.7 and 2.6 times the measured."}, "notes": ["BoltzTraP2 interpolated the bands from 210 irreducible k-points. The sums over the Fermi surface are at 300 K, without spin–orbit coupling. The plasma frequency is Drude's, unscreened. All electrons are taken to have one mean free path λ, which isn't calculated. Correlations that make electrons heavier are left out."], "values": {"plasma_frequency_eV": 2.13, "rms_fermi_velocity_1e5_m_per_s": 4.09, "resistivity_times_mean_free_path_1e-16_ohm_m2": 48.3, "lowest_plasma_frequency_eV": 2.04, "highest_plasma_frequency_eV": 2.3, "resistivity_times_mean_free_path_along_best_axis_1e-16_ohm_m2": 43.2, "resistivity_times_mean_free_path_along_worst_axis_1e-16_ohm_m2": 51.4}, "structure": {"cell": {"a": 6.148, "c": 13.316}, "sites": [["Y", "4c", 0, 0.5, 0], ["Ru", "2a", 0, 0, 0], ["Ru", "4d", 0, 0.5, 0.25], ["Ru", "4e", 0, 0, 0.3167], ["Al", "2b", 0, 0, 0.5], ["Al", "16m", 0.2108, 0.2108, 0.1511]], "relaxed_in": "r²SCAN", "starting_structure": "a calculated one, made by putting other elements into a structure from the Materials Project or the Crystallography Open Database and relaxing it with the learned potential PET-OMat"}, "ground_state": {"method": "r²SCAN", "program": "dft", "energy_above_hull_meV_per_atom": 4, "magnetic_order": "none"}, "notes_on_the_results": {"notes": ["The plasma frequency is 2.04 eV in the ab plane and 2.30 along c, with a root mean square of 2.13. On their own k-mesh, these sums have 0.16 states per eV and atom at the Fermi level.", "The resistivity times λ is 51.4 × 10⁻¹⁶ Ω m² in the ab plane and 43.2 along c, with a harmonic mean of 48.3."]}, "run_times": {"this_property": ["r²SCAN single point with band energies, 5 runs (16 atoms, 200 k-points): from 6 s (bands at 38 k-points) to 24 s (bands at 320 k-points) on 16 vCPUs (AMD EPYC), summing to 73 s.", "BoltzTraP2, band interpolation and Boltzmann transport, 3 runs (16 atoms, 5 bands): from 3 s (38 irreducible k-points) to 4 s (210 irreducible k-points) on 4 vCPUs (AMD EPYC), summing to 10 s.", "Together these used 20 vCPU-minutes."]}}